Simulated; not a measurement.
{"formula": "LiSrP", "space_group": "P6_3/mmc", "property": "Raman spectrum", "method": {"name": "harmonic modes at Γ, from force constants, Born charges and Raman tensors by perturbation theory in r²SCAN, with Placzek's formula for a powder's areas at 532 nm and 300 K, off resonance", "program": "The DFT code, with our own scripts for the modes, their symmetries and their areas", "known_error": "In our tests on 40 insulators, half of 110 measured Raman lines were met within 1.4%, and nine in ten within 7%; the line of largest area was the one that is measured strongest in 8 of 10 crystals (whose spectra we took from memory), and no efficiency was set against a measured one."}, "notes": ["Strongest means of largest area. Widths aren't calculated, and a narrow line may stand taller.", "Only a few kinds of bond are examined in naming a mode's motion, so it may also stretch others.", "The remaining notes are on the crystal's structure and ground state.", "The gap in r²SCAN is typically 20 to 30% too narrow, by our tests."], "caution": "Some of these results are doubtful; see the notes after them.", "values": {"lines_allowed_by_symmetry": 2, "strongest_line_cm-1": 162, "strongest_line_percent_of_area": 57, "strongest_line_efficiency_1e-9_per_cm_per_sr": 250, "total_efficiency_1e-9_per_cm_per_sr": 430, "lines": [{"frequency_cm-1": 162, "symmetry": "E2g", "area_percent_of_strongest": 100, "kinetic_energy_and_motion": "P 88%"}, {"frequency_cm-1": 407, "symmetry": "E2g", "area_percent_of_strongest": 76, "kinetic_energy_and_motion": "Li 88%; stretches Li–P"}], "optical_modes_by_where_symmetry_allows_them": {"Raman": "2E2g", "infrared": "2A2u + 2E1u", "neither Raman nor infrared": "2B1g + B2u + E2u"}, "mean_electronic_permittivity": 6.96}, "structure": {"cell": {"a": 4.373, "c": 8.047}, "sites": [["Li", "2c", "1/3", "2/3", 0.25], ["Sr", "2a", 0, 0, 0], ["P", "2d", "1/3", "2/3", 0.75]], "relaxed_in": "r²SCAN", "starting_structure": "a calculated one from the Materials Project"}, "ground_state": {"method": "r²SCAN", "program": "dft", "energy_above_hull_meV_per_atom": 0, "magnetic_order": "none"}, "notes_on_the_results": {"notes": ["The line at 407 cm⁻¹ is 76% as strong as the strongest, so the calculation's error could make them change places.", "With a least direct gap of only 1.87 eV in r²SCAN, the Raman strengths are rough, and in our test a gap of 1.2 eV gave ZnO the wrong strongest line. They grow fast as a gap narrows, so any error in the gap shows in them, and a laser of 2.33 eV that is near the real gap, or above it, gives other strengths, by resonance.", "A separate calculation of its harmonic spectrum, by frozen waves, found no imaginary mode at its own wavevectors."]}, "run_times": {"this_property": ["r²SCAN DFPT Γ-point phonons, permittivity and Born charges with their ground state (6 atoms, 144 k-points, 405-point k-mesh for the density and further k-points of its own for the field's response): 50 s on 4 vCPUs (AMD EPYC).", "r²SCAN DFPT Raman tensors and χ⁽²⁾ with their ground state (6 atoms, 108 k-points, 726-point k-mesh for the density and further k-points of its own for the field's response): 33 s on 16 vCPUs (AMD EPYC).", "Together these used 12 vCPU-minutes."]}}